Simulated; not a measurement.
{"formula": "Cu5ZnGa2", "space_group": "I4/mmm", "property": "relaxed structure and formation energy", "method": {"name": "r²SCAN", "program": "dft", "known_error": "On alloys and other crystals with few anions or none in our tests, it missed measured formation enthalpies by 0.05 eV per atom and volumes by 1.5% on average. Its competing phases and elements may have used any of our builds. Put on one zero, their energies agreed within 0.13 meV per atom in nine of ten, but about one magnetic run in fifty ended in another state."}, "notes": ["The hull is built from a list of measured and predicted phases of these elements, in the same method. Most of those were relaxed by a learned potential and then loosely by DFT, which in a few left the potential's cell as it was.", "In our tests the cohesive energies of 22 transition metals missed by 0.4 eV per atom on average, and a compound carries its elements' errors in proportion.", "The states at the Fermi level are averaged over about 0.1 eV.", "A label such as Cu1 counts that element's sites, in the structure's order.", "The formation energy is relative to fcc Cu, hcp Zn and α-Ga.", "Our list of phases has no other structure of this formula, so none was compared."], "values": {"formation_energy_eV_per_atom": -0.085, "energy_above_hull_meV_per_atom": 35, "cohesive_energy_eV_per_atom": 3.41, "band_gap_eV": 0.0, "states_at_fermi_level_per_eV_per_atom": 0.26, "unenhanced_sommerfeld_coefficient_mJ_per_K2_per_mol_of_atoms": 0.62, "density_g_per_cm3": 8.71, "volume_Å3_per_atom": 12.46, "magnetic_order": "none", "dimensions_of_bonding": 3, "is_polar": false, "nearest_neighbours_Å": {"Cu–Cu": 2.56, "Cu–Ga": 2.56, "Cu–Zn": 2.56}, "neighbours": {"Cu1": "8 Cu at 2.56 Å and 4 Ga at 2.71 Å [cuboctahedron]", "Cu2": "6 Cu (2 at 2.56 and 4 at 2.71 Å), 2 Zn at 2.56 Å and 4 Ga at 2.56 Å [cuboctahedron]", "Zn": "8 Cu at 2.56 Å and 4 Ga at 2.71 Å [cuboctahedron]", "Ga": "10 Cu (8 at 2.56 and 2 at 2.71 Å) and 2 Zn at 2.71 Å [cuboctahedron]"}, "shortest_distances_of_other_pairs_Å": {"Ga–Ga": 3.4}, "lowest_mixture_of_other_formulas": [{"formula": "Cu9Ga4", "space_group": "P-43m", "share_of_atoms": 0.751, "formation_energy_eV_per_atom": -0.118, "structure_is_from": "the Materials Project"}, {"formula": "Cu5Zn8", "space_group": "I-43m", "share_of_atoms": 0.203, "formation_energy_eV_per_atom": -0.126, "structure_is_from": "the Materials Project"}, {"formula": "Cu10Ga7", "space_group": "C2/m", "share_of_atoms": 0.046, "formation_energy_eV_per_atom": -0.121, "structure_is_by_analogy": true}], "energy_above_that_mixture_meV_per_atom": 35}, "structure": {"cell": {"a": 5.417, "c": 6.793}, "sites": [["Cu", "2a", 0, 0, 0], ["Cu", "8f", 0.25, 0.25, 0.25], ["Zn", "2b", 0, 0, 0.5], ["Ga", "4c", 0, 0.5, 0]], "relaxed_in": "r²SCAN", "before_relaxation": {"source": "a calculated one from the Alexandria database", "space_group": "I4/mmm", "cell": {"a": 5.54, "c": 6.78}, "sites": [["Cu", "2a", 0, 0, 0], ["Cu", "8f", 0.25, 0.25, 0.25], ["Zn", "2b", 0, 0, 0.5], ["Ga", "4c", 0, 0.5, 0]]}}, "notes_on_the_results": {"notes": ["DFT reaches this structure both by itself and after a learned potential has taken the relaxation's first steps. No distortion of lower symmetry was looked for, except any that an order of spins or orbitals brings, so the crystal may be unstable against one.", "The relaxed crystal is itself among the listed phases, one from Alexandria.", "No lower state came from starting with parallel spins."]}, "run_times": {"relaxation_and_ground_state": ["The learned potential PET-MAD, first guess at the structure, which DFT may not use (8 atoms): 12 s on 4 vCPUs (AMD EPYC).", "r²SCAN single point, 6 runs (8 atoms): from 7 s (7×7×7 k-mesh, light settings) to 13 s (10×10×10 k-mesh) on 4 vCPUs (AMD EPYC), summing to 58 s.", "r²SCAN relaxation, 2 runs (8 atoms): 13 s (144 k-points, 8 steps) and 21 s (7×7×7 k-mesh, 11 steps) on 4 vCPUs (AMD EPYC).", "r²SCAN relaxation (8 atoms, 10×10×10 k-mesh, 5 steps): 12 s on 16 vCPUs (AMD EPYC).", "r²SCAN single point with band energies (8 atoms, 432 k-points, bands at 215 k-points): 19 s on 4 vCPUs (AMD EPYC).", "Together these used 11 vCPU-minutes."]}}